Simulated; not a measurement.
{"formula": "Ni3Pt", "space_group": "P4/mmm", "property": "electric field gradients and quadrupole couplings", "method": {"name": "r²SCAN", "program": "our DFT code", "known_error": "These runs use our DFT code's usual PAW data, as the ground state did."}, "notes": ["The gradients are for atoms at rest. Vzz is the tensor's principal value of largest size. A coupling is the size of eQVzz/h, for the isotope's tabulated quadrupole moment Q (Stone, IAEA, INDC(NDS)-0833, 2021). A site's number counts its element's sites in the structure's order.", "Spin–orbit coupling is left out, which can move the gradients at and beside Pt. In our tests it moved some heavy elements' by next to nothing, and Bi's in Bi₂Se₃ by over half.", "We haven't compared a gradient at Pt with measurement, so the known error doesn't cover it.", "The gradients are those of the magnetic state, whose order, uneven filling of the orbitals or slight distortion can give a site a gradient or an asymmetry that the structure's symmetry forbids. Where it makes a site's atoms differ, the largest is given. An NQR line leaves out the hyperfine field of that order, which would split it.", "The remaining notes are on the crystal's structure and ground state.", "r²SCAN can give a metal moments that are too large, or that the real one lacks, and can choose the wrong order."], "caution": "Some of these results are doubtful; see the notes after them.", "values": {"sites": {"Ni1": {"Vzz_1e21_V_per_m2": -2.53, "asymmetry": 0.0, "isotope": "61Ni", "quadrupole_coupling_size_MHz": 9.89, "highest_NQR_line_MHz": 4.95}, "Ni2": {"Vzz_1e21_V_per_m2": 1.44, "asymmetry": 0.0, "isotope": "61Ni", "quadrupole_coupling_size_MHz": 5.65, "highest_NQR_line_MHz": 2.83}, "Pt": {"Vzz_1e21_V_per_m2": 7.66, "asymmetry": 0.0, "Vzz_axis": "along c"}}}, "structure": {"cell": {"a": 2.628, "c": 6.896}, "sites": [["Ni", "1a", 0, 0, 0], ["Ni", "2h", 0.5, 0.5, 0.2318], ["Pt", "1b", 0, 0, 0.5]], "relaxed_in": "r²SCAN", "starting_structure": "a calculated one from the Alexandria database"}, "ground_state": {"method": "r²SCAN", "program": "our DFT code", "energy_above_hull_meV_per_atom": 69, "magnetic_order": "ferromagnetic"}, "notes_on_the_results": {"notes": ["By Löwdin's projections in our DFT code, Pt's d orbitals hold 9.02 electrons, and dxy + dx²−y² − (dxz + dyz)/2 − dz² is −0.08, with z along the axis of Vzz. These counts move charge from anions to cations, so they compare only between sites with like neighbours, and to about 0.03 electron. A positive imbalance makes Vzz more positive, but uneven p orbitals, which aren't counted, often outweigh it.", "The gradient at Pt is what is left of large parts that cancel.", "The gradient at Ni1 and Ni2 is less sure than the known error says. In our repeats of gradients over 0.3 × 10²¹ V/m² that passed our other checks, our DFT code's and VASP's sizes differed by over a quarter at 17 of 48 sites of Ni, against 4% of the sites of most other elements.", "At Ni1 and Ni2, a coarser mesh of k-points may change the gradient by up to a quarter, or by 0.04 × 10²¹ V/m² where it is small.", "The remaining notes are on the crystal's structure and ground state.", "The crystal lies 69 meV per atom above another structure of this formula, one from the Materials Project in space group Pm-3m."]}, "run_times": {"this_property": ["Our DFT code, r²SCAN single point with electric field gradients (4 atoms, 21,142 k-points, spin-polarised): 92 s on 16 vCPUs (Intel Xeon).", "Our DFT code, r²SCAN single point with electric field gradients on a coarser k-mesh as a check (4 atoms, 8,192 k-points, spin-polarised): 1.7 min on 4 vCPUs (Intel Xeon).", "Our DFT code, r²SCAN single point (4 atoms, 4,332 k-points, spin-polarised): 98 s on 4 vCPUs (AMD EPYC).", "Together these used 38 vCPU-minutes."]}}